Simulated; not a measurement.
{"material": "amorphous Al₀.₇Zr₀.₃O₁.₆₅ on GaN", "family": "amorphous insulators on GaN and silicon carbide", "design": {"channel": "GaN", "host": "Al", "guest": "Zr", "share": 0.3, "nitrogen": 0}, "what": "one periodic stack of amorphous Al₀.₇Zr₀.₃O₁.₆₅ and GaN(0001), with two interfaces", "formula": "Al32Ga120Zr14H18N120O85", "method": "Quenched from the melt with the learned potential PET-MAD, and partly relaxed in r²SCAN with the channel's inner planes held. The barriers use this stack's line-up, HSE06 edges for the channel, and dielectric-dependent PBE0 edges for the vibrating glass. The channel is two mirrored halves, whose backs are capped with hydrogen and face each other across a gap.", "check_against_measurements": {"summary": "Barriers for holes were compared with 18 photoemission values from three groups, mostly of simple oxides on GaN. A change of insulator within one group's values was 0.63 eV off, against 1.03 eV for predicting no change, but among the metal oxides alone it was hardly better than predicting no change. Barriers for electrons failed the same check (1.6 eV off, no better than no change), and oxynitrides, the interface's own dipole and the other properties are unchecked.", "properties": {"barrier for holes": {"bar": "missed, with an error in a change of 0.63 eV, where 0.5 was allowed and predicting no change gives 1.03", "least_change_taken_as_resolved": "0.65 eV"}}, "failed": {"barrier for electrons": "an error in a change of 1.63 eV, against a bar of 0.50 and 1.60 for predicting no change"}}, "caveats": ["The hybrid's gaps of these glasses can miss those of real films by about 2 eV either way. Silica's is 9.9 eV against a measured 8.9 (Afanas'ev and Stesmans, 2000), and MgO's barriers on GaN are 2.3 eV for holes and 0.1 for electrons, against a measured 1.2 and 2.8 (Supardan and colleagues, 2019)."], "caution": "Some of these results are doubtful; see the notes after them.", "against_photoemission": "This very pair wasn't compared. In the check's Al₂O₃ on GaN, the insulator's conduction edge over the channel's valence edge is 0.13 eV above the median of 3 series of measurements (whose values span 0.8 eV), and the barrier for holes is within 0.1 eV of the median of 2 series of measurements (whose values span 0.8 eV). This design may miss by another amount.", "quench_ps": 13.8, "barriers_ev": {"electrons": 1.851, "holes": 1.864}, "r2scan_gap_at_one_k_point_ev": 2.285, "largest_force_left_ev_angstrom": 0.112, "structure_from_learned_potential": {"lattice_angstrom": [[9.567, 5.524, 0.0], [-9.567, 5.524, 0.0], [0.0, 0.0, 45.539]], "sites_fractional": [["Ga", 0.9967, 0.5055, 0.6179], ["Ga", 0.1678, 0.8345, 0.6145], ["Ga", 0.0009, 0.0096, 0.6182], ["Ga", 0.1707, 0.3364, 0.6146], ["Ga", 0.3316, 0.6617, 0.6145], ["Ga", 0.3308, 0.1622, 0.615], ["Ga", 0.5038, 0.504, 0.6156], ["Ga", 0.6685, 0.834, 0.6145], ["Ga", 0.4965, 0.0001, 0.6145], ["Ga", 0.6679, 0.3343, 0.6159], ["Ga", 0.8377, 0.6756, 0.6151], ["Ga", 0.8343, 0.1697, 0.6179], ["N", 0.1656, 0.665, 0.6022], ["N", 0.3328, 0.0003, 0.6004], ["N", 0.1687, 0.169, 0.6012], ["N", 0.3374, 0.5008, 0.6005], ["N", 0.4993, 0.833, 0.6016], ["N", 0.4987, 0.3328, 0.6031], ["N", 0.6685, 0.6681, 0.601], ["N", 0.8331, 0.0036, 0.6026], ["N", 0.6667, 0.166, 0.6022], ["N", 0.8318, 0.5044, 0.6018], ["N", 0.004, 0.8432, 0.602], ["N", 0.0018, 0.3388, 0.6035], ["Ga", 0.166, 0.6657, 0.5591], ["Ga", 0.3333, 0.0001, 0.5582], ["Ga", 0.1665, 0.1663, 0.5589], ["Ga", 0.334, 0.4999, 0.5583], ["Ga", 0.5, 0.8332, 0.5589], ["Ga", 0.4999, 0.3333, 0.5595], ["Ga", 0.6669, 0.6666, 0.5586], ["Ga", 0.834, 0.0011, 0.5595], ["Ga", 0.6672, 0.1664, 0.5593], ["Ga", 0.8334, 0.5007, 0.5592], ["Ga", 0.0006, 0.8355, 0.5593], ["Ga", 0.0, 0.3344, 0.5599], ["N", 0.0, 0.5, 0.545], ["N", 0.1667, 0.8333, 0.545], ["N", 0.0, 0.0, 0.545], ["N", 0.1667, 0.3333, 0.545], ["N", 0.3333, 0.6667, 0.545], ["N", 0.3333, 0.1667, 0.545], ["N", 0.5, 0.5, 0.545], ["N", 0.6667, 0.8333, 0.545], ["N", 0.5, 0.0, 0.545], ["N", 0.6667, 0.3333, 0.545], ["N", 0.8333, 0.6667, 0.545], ["N", 0.8333, 0.1667, 0.545], ["Ga", 0.0, 0.5, 0.5021], ["Ga", 0.1667, 0.8333, 0.5021], ["Ga", 0.0, 0.0, 0.5021], ["Ga", 0.1667, 0.3333, 0.5021], ["Ga", 0.3333, 0.6667, 0.5021], ["Ga", 0.3333, 0.1667, 0.5021], ["Ga", 0.5, 0.5, 0.5021], ["Ga", 0.6667, 0.8333, 0.5021], ["Ga", 0.5, 0.0, 0.5021], ["Ga", 0.6667, 0.3333, 0.5021], ["Ga", 0.8333, 0.6667, 0.5021], ["Ga", 0.8333, 0.1667, 0.5021], ["N", 0.1667, 0.6667, 0.488], ["N", 0.3333, 1.0, 0.488], ["N", 0.1667, 0.1667, 0.488], ["N", 0.3333, 0.5, 0.488], ["N", 0.5, 0.8333, 0.488], ["N", 0.5, 0.3333, 0.488], ["N", 0.6667, 0.6667, 0.488], ["N", 0.8333, 1.0, 0.488], ["N", 0.6667, 0.1667, 0.488], ["N", 0.8333, 0.5, 0.488], ["N", 0.0, 0.8333, 0.488], ["N", 1.0, 0.3333, 0.488], ["Ga", 0.1667, 0.6667, 0.445], ["Ga", 0.3333, 1.0, 0.445], ["Ga", 0.1667, 0.1667, 0.445], ["Ga", 0.3333, 0.5, 0.445], ["Ga", 0.5, 0.8333, 0.445], ["Ga", 0.5, 0.3333, 0.445], ["Ga", 0.6667, 0.6667, 0.445], ["Ga", 0.8333, 1.0, 0.445], ["Ga", 0.6667, 0.1667, 0.445], ["Ga", 0.8333, 0.5, 0.445], ["Ga", 0.0, 0.8333, 0.445], ["Ga", 1.0, 0.3333, 0.445], ["N", 0.0, 0.5, 0.431], ["N", 0.1667, 0.8333, 0.431], ["N", 0.0, 0.0, 0.431], ["N", 0.1667, 0.3333, 0.431], ["N", 0.3333, 0.6667, 0.431], ["N", 0.3333, 0.1667, 0.431], ["N", 0.5, 0.5, 0.431], ["N", 0.6667, 0.8333, 0.431], ["N", 0.5, 0.0, 0.431], ["N", 0.6667, 0.3333, 0.431], ["N", 0.8333, 0.6667, 0.431], ["N", 0.8333, 0.1667, 0.431], ["Ga", 0.0, 0.5, 0.388], ["Ga", 0.1667, 0.8333, 0.388], ["Ga", 0.0, 0.0, 0.388], ["Ga", 0.1667, 0.3333, 0.388], ["Ga", 0.3333, 0.6667, 0.388], ["Ga", 0.3333, 0.1667, 0.388], ["Ga", 0.5, 0.5, 0.388], ["Ga", 0.6667, 0.8333, 0.388], ["Ga", 0.5, 0.0, 0.388], ["Ga", 0.6667, 0.3333, 0.388], ["Ga", 0.8333, 0.6667, 0.388], ["Ga", 0.8333, 0.1667, 0.388], ["N", 0.1667, 0.6667, 0.3739], ["N", 0.3333, 1.0, 0.3739], ["N", 0.1667, 0.1667, 0.3739], ["N", 0.3333, 0.5, 0.3739], ["N", 0.5, 0.8333, 0.3739], ["N", 0.5, 0.3333, 0.3739], ["N", 0.6667, 0.6667, 0.3739], ["N", 0.8333, 1.0, 0.3739], ["N", 0.6667, 0.1667, 0.3739], ["N", 0.8333, 0.5, 0.3739], ["N", 0.0, 0.8333, 0.3739], ["N", 1.0, 0.3333, 0.3739], ["H", 0.3333, 1.0, 0.3515], ["H", 0.1667, 0.1667, 0.3515], ["H", 0.3333, 0.5, 0.3515], ["H", 0.5, 0.8333, 0.3515], ["H", 0.6667, 0.6667, 0.3515], ["H", 0.6667, 0.1667, 0.3515], ["H", 0.8333, 0.5, 0.3515], ["H", 0.0, 0.8333, 0.3515], ["H", 1.0, 0.3333, 0.3515], ["Ga", 0.0037, 0.5034, 0.9991], ["Ga", 0.1741, 0.8395, 0.0002], ["Ga", 0.0046, 0.0014, 0.9997], ["Ga", 0.1688, 0.3315, 0.0023], ["Ga", 0.3341, 0.6668, 0.0013], ["Ga", 0.3394, 0.1675, 0.0008], ["Ga", 0.5022, 0.5023, 0.9988], ["Ga", 0.6751, 0.8323, 0.0009], ["Ga", 0.5081, 0.001, 0.9983], ["Ga", 0.6751, 0.3348, 0.9982], ["Ga", 0.8353, 0.6637, 0.9992], ["Ga", 0.8339, 0.1669, 1.0], ["N", 0.1692, 0.6698, 0.0143], ["N", 0.3423, 0.0011, 0.0143], ["N", 0.173, 0.1676, 0.0151], ["N", 0.3355, 0.5, 0.0144], ["N", 0.5044, 0.8323, 0.0131], ["N", 0.5081, 0.3382, 0.0125], ["N", 0.6695, 0.6644, 0.0142], ["N", 0.8367, 0.0017, 0.0146], ["N", 0.6687, 0.1669, 0.014], ["N", 0.8375, 0.5005, 0.0143], ["N", 0.0026, 0.8327, 0.0128], ["N", 0.0019, 0.3353, 0.0137], ["Ga", 0.1664, 0.6669, 0.057], ["Ga", 0.335, 1.0, 0.0569], ["Ga", 0.1675, 0.1664, 0.0574], ["Ga", 0.3342, 0.5001, 0.0572], ["Ga", 0.5008, 0.8339, 0.0565], ["Ga", 0.502, 0.3346, 0.0561], ["Ga", 0.6671, 0.6661, 0.0569], ["Ga", 0.8339, 0.0006, 0.057], ["Ga", 0.6666, 0.1668, 0.0566], ["Ga", 0.8336, 0.4998, 0.0566], ["Ga", 0.0001, 0.833, 0.0564], ["Ga", 0.9997, 0.3339, 0.0568], ["N", 0.0, 0.5, 0.0711], ["N", 0.1667, 0.8333, 0.0711], ["N", 0.0, 0.0, 0.0711], ["N", 0.1667, 0.3333, 0.0711], ["N", 0.3333, 0.6667, 0.0711], ["N", 0.3333, 0.1667, 0.0711], ["N", 0.5, 0.5, 0.0711], ["N", 0.6667, 0.8333, 0.0711], ["N", 0.5, 0.0, 0.0711], ["N", 0.6667, 0.3333, 0.0711], ["N", 0.8333, 0.6667, 0.0711], ["N", 0.8333, 0.1667, 0.0711], ["Ga", 0.0, 0.5, 0.1141], ["Ga", 0.1667, 0.8333, 0.1141], ["Ga", 0.0, 0.0, 0.1141], ["Ga", 0.1667, 0.3333, 0.1141], ["Ga", 0.3333, 0.6667, 0.1141], ["Ga", 0.3333, 0.1667, 0.1141], ["Ga", 0.5, 0.5, 0.1141], ["Ga", 0.6667, 0.8333, 0.1141], ["Ga", 0.5, 0.0, 0.1141], ["Ga", 0.6667, 0.3333, 0.1141], ["Ga", 0.8333, 0.6667, 0.1141], ["Ga", 0.8333, 0.1667, 0.1141], ["N", 0.1667, 0.6667, 0.1281], ["N", 0.3333, 1.0, 0.1281], ["N", 0.1667, 0.1667, 0.1281], ["N", 0.3333, 0.5, 0.1281], ["N", 0.5, 0.8333, 0.1281], ["N", 0.5, 0.3333, 0.1281], ["N", 0.6667, 0.6667, 0.1281], ["N", 0.8333, 1.0, 0.1281], ["N", 0.6667, 0.1667, 0.1281], ["N", 0.8333, 0.5, 0.1281], ["N", 0.0, 0.8333, 0.1281], ["N", 1.0, 0.3333, 0.1281], ["Ga", 0.1667, 0.6667, 0.1711], ["Ga", 0.3333, 1.0, 0.1711], ["Ga", 0.1667, 0.1667, 0.1711], ["Ga", 0.3333, 0.5, 0.1711], ["Ga", 0.5, 0.8333, 0.1711], ["Ga", 0.5, 0.3333, 0.1711], ["Ga", 0.6667, 0.6667, 0.1711], ["Ga", 0.8333, 1.0, 0.1711], ["Ga", 0.6667, 0.1667, 0.1711], ["Ga", 0.8333, 0.5, 0.1711], ["Ga", 0.0, 0.8333, 0.1711], ["Ga", 1.0, 0.3333, 0.1711], ["N", 0.0, 0.5, 0.1852], ["N", 0.1667, 0.8333, 0.1852], ["N", 0.0, 0.0, 0.1852], ["N", 0.1667, 0.3333, 0.1852], ["N", 0.3333, 0.6667, 0.1852], ["N", 0.3333, 0.1667, 0.1852], ["N", 0.5, 0.5, 0.1852], ["N", 0.6667, 0.8333, 0.1852], ["N", 0.5, 0.0, 0.1852], ["N", 0.6667, 0.3333, 0.1852], ["N", 0.8333, 0.6667, 0.1852], ["N", 0.8333, 0.1667, 0.1852], ["Ga", 0.0, 0.5, 0.2281], ["Ga", 0.1667, 0.8333, 0.2281], ["Ga", 0.0, 0.0, 0.2281], ["Ga", 0.1667, 0.3333, 0.2281], ["Ga", 0.3333, 0.6667, 0.2281], ["Ga", 0.3333, 0.1667, 0.2281], ["Ga", 0.5, 0.5, 0.2281], ["Ga", 0.6667, 0.8333, 0.2281], ["Ga", 0.5, 0.0, 0.2281], ["Ga", 0.6667, 0.3333, 0.2281], ["Ga", 0.8333, 0.6667, 0.2281], ["Ga", 0.8333, 0.1667, 0.2281], ["N", 0.1667, 0.6667, 0.2422], ["N", 0.3333, 1.0, 0.2422], ["N", 0.1667, 0.1667, 0.2422], ["N", 0.3333, 0.5, 0.2422], ["N", 0.5, 0.8333, 0.2422], ["N", 0.5, 0.3333, 0.2422], ["N", 0.6667, 0.6667, 0.2422], ["N", 0.8333, 1.0, 0.2422], ["N", 0.6667, 0.1667, 0.2422], ["N", 0.8333, 0.5, 0.2422], ["N", 0.0, 0.8333, 0.2422], ["N", 1.0, 0.3333, 0.2422], ["H", 0.3333, 1.0, 0.2646], ["H", 0.1667, 0.1667, 0.2646], ["H", 0.3333, 0.5, 0.2646], ["H", 0.5, 0.8333, 0.2646], ["H", 0.6667, 0.6667, 0.2646], ["H", 0.6667, 0.1667, 0.2646], ["H", 0.8333, 0.5, 0.2646], ["H", 0.0, 0.8333, 0.2646], ["H", 1.0, 0.3333, 0.2646], ["O", 0.5287, 0.3302, 0.7372], ["Al", 0.5432, 0.3571, 0.8989], ["Zr", 0.7033, 0.0356, 0.8254], ["O", 0.1358, 0.9925, 0.8996], ["O", 0.0143, 0.1661, 0.9101], ["O", 0.1972, 0.5853, 0.7558], ["O", 0.3726, 0.9608, 0.7533], ["Zr", 0.1824, 0.7039, 0.9351], ["O", 0.1673, 0.8269, 0.6547], ["O", 0.3503, 0.2404, 0.9033], ["O", 0.6275, 0.1001, 0.7501], ["O", 0.7101, 0.4858, 0.9143], ["O", 0.2993, 0.2461, 0.8224], ["O", 0.005, 0.6738, 0.9151], ["O", 0.8643, 0.3413, 0.9133], ["O", 0.4838, 0.838, 0.7018], ["Zr", 0.257, 0.5643, 0.8361], ["Al", 0.0055, 0.1725, 0.9489], ["O", 0.3693, 0.6236, 0.7964], ["Al", 0.4914, 0.821, 0.6648], ["O", 0.526, 0.5259, 0.6576], ["Al", 0.3128, 0.9773, 0.676], ["Al", 0.8949, 0.9713, 0.7949], ["O", 0.8468, 0.1992, 0.6581], ["O", 0.8479, 0.1686, 0.9588], ["O", 0.0942, 0.0925, 0.792], ["O", 0.917, 0.7834, 0.7158], ["Al", 0.8273, 0.4775, 0.7338], ["O", 0.6733, 0.195, 0.8045], ["Al", 0.3088, 0.4911, 0.9459], ["O", 0.0222, 0.0832, 0.6557], ["O", 0.8497, 0.7279, 0.6546], ["O", 0.1768, 0.6849, 0.8177], ["O", 0.1043, 0.1756, 0.7039], ["Al", 0.556, 0.4673, 0.7646], ["Al", 0.1134, 0.2003, 0.8257], ["O", 0.305, 0.1213, 0.6563], ["O", 0.0174, 0.7605, 0.8583], ["Al", 0.0258, 0.6284, 0.8415], ["O", 0.8849, 0.8694, 0.7634], ["O", 0.9051, 0.3951, 0.7546], ["O", 0.8295, 0.075, 0.7151], ["Al", 0.764, 0.723, 0.7402], ["O", 0.3051, 0.6408, 0.9605], ["O", 0.448, 0.9504, 0.6539], ["O", 0.1639, 0.3331, 0.9603], ["Al", 0.5426, 0.7607, 0.7849], ["O", 0.1152, 0.8016, 0.7692], ["O", 0.5333, 0.7544, 0.9135], ["Al", 0.0624, 0.4656, 0.7305], ["O", 0.6731, 0.318, 0.6557], ["O", 0.4788, 0.52, 0.9579], ["O", 0.8033, 0.6256, 0.9593], ["O", 0.5557, 0.0058, 0.958], ["Al", 0.8483, 0.35, 0.676], ["O", 0.6455, 0.8144, 0.6551], ["Al", 0.2409, 0.2937, 0.7284], ["O", 0.0171, 0.0331, 0.9611], ["O", 0.4301, 0.1653, 0.7827], ["Al", 0.2339, 0.4548, 0.7753], ["O", 0.9871, 0.3459, 0.6995], ["Zr", 0.67, 0.6474, 0.93], ["Zr", 0.9922, 0.3296, 0.8849], ["Al", 0.4963, 0.7006, 0.7243], ["O", 0.8509, 0.1818, 0.86], ["O", 0.3468, 0.3752, 0.766], ["O", 0.6686, 0.8951, 0.8604], ["Al", 0.4992, 0.96, 0.728], ["O", 0.7477, 0.5578, 0.7536], ["O", 0.688, 0.8201, 0.9602], ["Al", 0.4147, 0.1438, 0.7407], ["O", 0.2455, 0.1317, 0.7445], ["O", 0.7007, 0.8613, 0.8033], ["O", 0.8413, 0.8179, 0.8998], ["O", 0.1733, 0.8972, 0.7044], ["Al", 0.9502, 0.1651, 0.6864], ["O", 0.5573, 0.0505, 0.8524], ["Al", 0.689, 0.6821, 0.6745], ["Zr", 0.5053, 0.9144, 0.8826], ["Zr", 0.8497, 0.9886, 0.8788], ["O", 0.4806, 0.8051, 0.7525], ["O", 0.929, 0.0225, 0.8351], ["O", 0.4911, 0.913, 0.8009], ["Zr", 0.9987, 0.7128, 0.6835], ["O", 0.9599, 0.5189, 0.6575], ["O", 0.5559, 0.354, 0.8585], ["Al", 0.2014, 0.1929, 0.6716], ["O", 0.0111, 0.5407, 0.959], ["Al", 0.4458, 0.3944, 0.8361], ["O", 0.7438, 0.3372, 0.7079], ["O", 0.1308, 0.243, 0.8638], ["Al", 0.1742, 0.1691, 0.8937], ["O", 0.8652, 0.4999, 0.8273], ["O", 0.7265, 0.3341, 0.9595], ["O", 0.0751, 0.5084, 0.8607], ["Al", 0.5221, 0.0708, 0.7835], ["O", 0.2259, 0.352, 0.6537], ["O", 0.2101, 0.8595, 0.9595], ["Zr", 0.2733, 0.7672, 0.7778], ["O", 0.335, 0.8765, 0.909], ["O", 0.358, 0.3205, 0.6956], ["Al", 0.8489, 0.4995, 0.9381], ["Al", 0.3595, 0.4952, 0.674], ["O", 0.2591, 0.5008, 0.9092], ["O", 0.3582, 0.6476, 0.6549], ["Al", 0.0023, 0.8082, 0.8933], ["Al", 0.6127, 0.8979, 0.9399], ["O", 0.1175, 0.3386, 0.7467], ["Zr", 0.5714, 0.3522, 0.6905], ["O", 0.8543, 0.1089, 0.7873], ["O", 0.3565, 0.156, 0.9617], ["O", 0.4489, 0.0859, 0.705], ["Zr", 0.8416, 0.1877, 0.7486], ["O", 0.5683, 0.4421, 0.8045], ["O", 0.7158, 0.5464, 0.6937], ["O", 0.1537, 0.3759, 0.8104], ["O", 0.6945, 0.0283, 0.9112], ["O", 0.5503, 0.1875, 0.9132], ["Al", 0.7098, 0.1936, 0.9346], ["Al", 0.4228, 0.5983, 0.8888], ["Zr", 0.6791, 0.3592, 0.8242], ["O", 0.9971, 0.5843, 0.7162], ["O", 0.3806, 0.7143, 0.8663], ["O", 0.5235, 0.5215, 0.9002], ["O", 0.3574, 0.5428, 0.7108], ["O", 0.6602, 0.7347, 0.7099], ["Zr", 0.3428, 0.0634, 0.926], ["Al", 0.2824, 0.1937, 0.7848], ["O", 0.3989, 0.5078, 0.8518], ["Zr", 0.0779, 0.9149, 0.7428], ["O", 0.5783, 0.6446, 0.7603]]}, "structure_after_r2scan": {"lattice_angstrom": [[9.567, 5.524, 0.0], [-9.567, 5.524, 0.0], [0.0, 0.0, 45.539]], "sites_fractional": [["Ga", 0.9938, 0.502, 0.6183], ["Ga", 0.165, 0.8316, 0.6147], ["Ga", 0.9983, 0.0069, 0.6181], ["Ga", 0.1682, 0.3344, 0.6148], ["Ga", 0.3291, 0.6594, 0.6149], ["Ga", 0.3279, 0.1598, 0.6152], ["Ga", 0.5012, 0.5015, 0.6159], ["Ga", 0.6659, 0.8313, 0.6151], ["Ga", 0.4942, 0.9978, 0.615], ["Ga", 0.6653, 0.3317, 0.6163], ["Ga", 0.8346, 0.6725, 0.6156], ["Ga", 0.832, 0.1671, 0.6179], ["N", 0.1631, 0.6623, 0.6024], ["N", 0.3305, 0.9981, 0.6007], ["N", 0.1664, 0.167, 0.6013], ["N", 0.3355, 0.4988, 0.6007], ["N", 0.4971, 0.831, 0.6019], ["N", 0.4964, 0.3307, 0.6034], ["N", 0.6661, 0.6658, 0.6013], ["N", 0.8305, 0.0009, 0.6027], ["N", 0.6644, 0.1638, 0.6024], ["N", 0.8295, 0.5019, 0.6021], ["N", 0.0009, 0.8401, 0.6023], ["N", 0.9995, 0.3363, 0.6035], ["Ga", 0.1657, 0.6654, 0.5593], ["Ga", 0.3331, 0.9999, 0.5584], ["Ga", 0.1664, 0.1663, 0.559], ["Ga", 0.3339, 0.4998, 0.5585], ["Ga", 0.4998, 0.8331, 0.5591], ["Ga", 0.4996, 0.3331, 0.5596], ["Ga", 0.6668, 0.6665, 0.5588], ["Ga", 0.8335, 0.0007, 0.5596], ["Ga", 0.6668, 0.1662, 0.5594], ["Ga", 0.8331, 0.5005, 0.5594], ["Ga", 0.0001, 0.8351, 0.5594], ["Ga", 0.9998, 0.3342, 0.5599], ["N", 0.0, 0.5, 0.545], ["N", 0.1667, 0.8333, 0.545], ["N", 0.0, 0.0, 0.545], ["N", 0.1667, 0.3333, 0.545], ["N", 0.3333, 0.6667, 0.545], ["N", 0.3333, 0.1667, 0.545], ["N", 0.5, 0.5, 0.545], ["N", 0.6667, 0.8333, 0.545], ["N", 0.5, 0.0, 0.545], ["N", 0.6667, 0.3333, 0.545], ["N", 0.8333, 0.6667, 0.545], ["N", 0.8333, 0.1667, 0.545], ["Ga", 0.0, 0.5, 0.5021], ["Ga", 0.1667, 0.8333, 0.5021], ["Ga", 0.0, 0.0, 0.5021], ["Ga", 0.1667, 0.3333, 0.5021], ["Ga", 0.3333, 0.6667, 0.5021], ["Ga", 0.3333, 0.1667, 0.5021], ["Ga", 0.5, 0.5, 0.5021], ["Ga", 0.6667, 0.8333, 0.5021], ["Ga", 0.5, 0.0, 0.5021], ["Ga", 0.6667, 0.3333, 0.5021], ["Ga", 0.8333, 0.6667, 0.5021], ["Ga", 0.8333, 0.1667, 0.5021], ["N", 0.1667, 0.6667, 0.488], ["N", 0.3333, 1.0, 0.488], ["N", 0.1667, 0.1667, 0.488], ["N", 0.3333, 0.5, 0.488], ["N", 0.5, 0.8333, 0.488], ["N", 0.5, 0.3333, 0.488], ["N", 0.6667, 0.6667, 0.488], ["N", 0.8333, 1.0, 0.488], ["N", 0.6667, 0.1667, 0.488], ["N", 0.8333, 0.5, 0.488], ["N", 0.0, 0.8333, 0.488], ["N", 1.0, 0.3333, 0.488], ["Ga", 0.1667, 0.6667, 0.445], ["Ga", 0.3333, 1.0, 0.445], ["Ga", 0.1667, 0.1667, 0.445], ["Ga", 0.3333, 0.5, 0.445], ["Ga", 0.5, 0.8333, 0.445], ["Ga", 0.5, 0.3333, 0.445], ["Ga", 0.6667, 0.6667, 0.445], ["Ga", 0.8333, 1.0, 0.445], ["Ga", 0.6667, 0.1667, 0.445], ["Ga", 0.8333, 0.5, 0.445], ["Ga", 0.0, 0.8333, 0.445], ["Ga", 1.0, 0.3333, 0.445], ["N", 0.0, 0.5, 0.431], ["N", 0.1667, 0.8333, 0.431], ["N", 0.0, 0.0, 0.431], ["N", 0.1667, 0.3333, 0.431], ["N", 0.3333, 0.6667, 0.431], ["N", 0.3333, 0.1667, 0.431], ["N", 0.5, 0.5, 0.431], ["N", 0.6667, 0.8333, 0.431], ["N", 0.5, 0.0, 0.431], ["N", 0.6667, 0.3333, 0.431], ["N", 0.8333, 0.6667, 0.431], ["N", 0.8333, 0.1667, 0.431], ["Ga", 0.0, 0.5, 0.388], ["Ga", 0.1667, 0.8333, 0.388], ["Ga", 0.0, 0.0, 0.388], ["Ga", 0.1667, 0.3333, 0.388], ["Ga", 0.3333, 0.6667, 0.388], ["Ga", 0.3333, 0.1667, 0.388], ["Ga", 0.5, 0.5, 0.388], ["Ga", 0.6667, 0.8333, 0.388], ["Ga", 0.5, 0.0, 0.388], ["Ga", 0.6667, 0.3333, 0.388], ["Ga", 0.8333, 0.6667, 0.388], ["Ga", 0.8333, 0.1667, 0.388], ["N", 0.1667, 0.6667, 0.3739], ["N", 0.3333, 1.0, 0.3739], ["N", 0.1667, 0.1667, 0.3739], ["N", 0.3333, 0.5, 0.3739], ["N", 0.5, 0.8333, 0.3739], ["N", 0.5, 0.3333, 0.3739], ["N", 0.6667, 0.6667, 0.3739], ["N", 0.8333, 1.0, 0.3739], ["N", 0.6667, 0.1667, 0.3739], ["N", 0.8333, 0.5, 0.3739], ["N", 0.0, 0.8333, 0.3739], ["N", 1.0, 0.3333, 0.3739], ["H", 0.3333, 1.0, 0.3515], ["H", 0.1667, 0.1667, 0.3515], ["H", 0.3333, 0.5, 0.3515], ["H", 0.5, 0.8333, 0.3515], ["H", 0.6667, 0.6667, 0.3515], ["H", 0.6667, 0.1667, 0.3515], ["H", 0.8333, 0.5, 0.3515], ["H", 0.0, 0.8333, 0.3515], ["H", 1.0, 0.3333, 0.3515], ["Ga", 0.0013, 0.5031, 0.9994], ["Ga", 0.172, 0.8391, 0.0004], ["Ga", 0.0022, 0.0012, 1.0], ["Ga", 0.1665, 0.331, 0.0025], ["Ga", 0.3312, 0.666, 0.0015], ["Ga", 0.3371, 0.1672, 0.0008], ["Ga", 0.4998, 0.5019, 0.999], ["Ga", 0.6726, 0.8321, 0.0009], ["Ga", 0.5057, 0.0006, 0.9986], ["Ga", 0.6728, 0.3345, 0.9987], ["Ga", 0.8325, 0.6632, 0.9994], ["Ga", 0.8313, 0.1666, 0.0003], ["N", 0.1671, 0.6695, 0.0145], ["N", 0.3405, 0.0011, 0.0144], ["N", 0.171, 0.1672, 0.0152], ["N", 0.3333, 0.4996, 0.0145], ["N", 0.502, 0.8319, 0.0132], ["N", 0.5058, 0.3378, 0.0127], ["N", 0.6672, 0.6642, 0.0143], ["N", 0.8343, 0.0012, 0.0147], ["N", 0.6666, 0.1664, 0.0142], ["N", 0.8356, 0.5004, 0.0145], ["N", 0.0006, 0.8324, 0.0129], ["N", 0.9999, 0.3351, 0.0139], ["Ga", 0.1661, 0.6669, 0.057], ["Ga", 0.3348, 0.0001, 0.0569], ["Ga", 0.1673, 0.1664, 0.0574], ["Ga", 0.3339, 0.5, 0.0573], ["Ga", 0.5005, 0.8338, 0.0566], ["Ga", 0.5016, 0.3345, 0.0561], ["Ga", 0.6668, 0.666, 0.0569], ["Ga", 0.8336, 0.0005, 0.0571], ["Ga", 0.6664, 0.1667, 0.0568], ["Ga", 0.8335, 0.4999, 0.0568], ["Ga", 0.9998, 0.8329, 0.0564], ["Ga", 0.9994, 0.3339, 0.0569], ["N", 0.0, 0.5, 0.0711], ["N", 0.1667, 0.8333, 0.0711], ["N", 0.0, 0.0, 0.0711], ["N", 0.1667, 0.3333, 0.0711], ["N", 0.3333, 0.6667, 0.0711], ["N", 0.3333, 0.1667, 0.0711], ["N", 0.5, 0.5, 0.0711], ["N", 0.6667, 0.8333, 0.0711], ["N", 0.5, 0.0, 0.0711], ["N", 0.6667, 0.3333, 0.0711], ["N", 0.8333, 0.6667, 0.0711], ["N", 0.8333, 0.1667, 0.0711], ["Ga", 0.0, 0.5, 0.1141], ["Ga", 0.1667, 0.8333, 0.1141], ["Ga", 0.0, 0.0, 0.1141], ["Ga", 0.1667, 0.3333, 0.1141], ["Ga", 0.3333, 0.6667, 0.1141], ["Ga", 0.3333, 0.1667, 0.1141], ["Ga", 0.5, 0.5, 0.1141], ["Ga", 0.6667, 0.8333, 0.1141], ["Ga", 0.5, 0.0, 0.1141], ["Ga", 0.6667, 0.3333, 0.1141], ["Ga", 0.8333, 0.6667, 0.1141], ["Ga", 0.8333, 0.1667, 0.1141], ["N", 0.1667, 0.6667, 0.1281], ["N", 0.3333, 1.0, 0.1281], ["N", 0.1667, 0.1667, 0.1281], ["N", 0.3333, 0.5, 0.1281], ["N", 0.5, 0.8333, 0.1281], ["N", 0.5, 0.3333, 0.1281], ["N", 0.6667, 0.6667, 0.1281], ["N", 0.8333, 1.0, 0.1281], ["N", 0.6667, 0.1667, 0.1281], ["N", 0.8333, 0.5, 0.1281], ["N", 0.0, 0.8333, 0.1281], ["N", 1.0, 0.3333, 0.1281], ["Ga", 0.1667, 0.6667, 0.1711], ["Ga", 0.3333, 1.0, 0.1711], ["Ga", 0.1667, 0.1667, 0.1711], ["Ga", 0.3333, 0.5, 0.1711], ["Ga", 0.5, 0.8333, 0.1711], ["Ga", 0.5, 0.3333, 0.1711], ["Ga", 0.6667, 0.6667, 0.1711], ["Ga", 0.8333, 1.0, 0.1711], ["Ga", 0.6667, 0.1667, 0.1711], ["Ga", 0.8333, 0.5, 0.1711], ["Ga", 0.0, 0.8333, 0.1711], ["Ga", 1.0, 0.3333, 0.1711], ["N", 0.0, 0.5, 0.1852], ["N", 0.1667, 0.8333, 0.1852], ["N", 0.0, 0.0, 0.1852], ["N", 0.1667, 0.3333, 0.1852], ["N", 0.3333, 0.6667, 0.1852], ["N", 0.3333, 0.1667, 0.1852], ["N", 0.5, 0.5, 0.1852], ["N", 0.6667, 0.8333, 0.1852], ["N", 0.5, 0.0, 0.1852], ["N", 0.6667, 0.3333, 0.1852], ["N", 0.8333, 0.6667, 0.1852], ["N", 0.8333, 0.1667, 0.1852], ["Ga", 0.0, 0.5, 0.2281], ["Ga", 0.1667, 0.8333, 0.2281], ["Ga", 0.0, 0.0, 0.2281], ["Ga", 0.1667, 0.3333, 0.2281], ["Ga", 0.3333, 0.6667, 0.2281], ["Ga", 0.3333, 0.1667, 0.2281], ["Ga", 0.5, 0.5, 0.2281], ["Ga", 0.6667, 0.8333, 0.2281], ["Ga", 0.5, 0.0, 0.2281], ["Ga", 0.6667, 0.3333, 0.2281], ["Ga", 0.8333, 0.6667, 0.2281], ["Ga", 0.8333, 0.1667, 0.2281], ["N", 0.1667, 0.6667, 0.2422], ["N", 0.3333, 1.0, 0.2422], ["N", 0.1667, 0.1667, 0.2422], ["N", 0.3333, 0.5, 0.2422], ["N", 0.5, 0.8333, 0.2422], ["N", 0.5, 0.3333, 0.2422], ["N", 0.6667, 0.6667, 0.2422], ["N", 0.8333, 1.0, 0.2422], ["N", 0.6667, 0.1667, 0.2422], ["N", 0.8333, 0.5, 0.2422], ["N", 0.0, 0.8333, 0.2422], ["N", 1.0, 0.3333, 0.2422], ["H", 0.3333, 1.0, 0.2646], ["H", 0.1667, 0.1667, 0.2646], ["H", 0.3333, 0.5, 0.2646], ["H", 0.5, 0.8333, 0.2646], ["H", 0.6667, 0.6667, 0.2646], ["H", 0.6667, 0.1667, 0.2646], ["H", 0.8333, 0.5, 0.2646], ["H", 0.0, 0.8333, 0.2646], ["H", 1.0, 0.3333, 0.2646], ["O", 0.5198, 0.3222, 0.7379], ["Al", 0.5369, 0.355, 0.8992], ["Zr", 0.6959, 0.0323, 0.8255], ["O", 0.1292, 0.9912, 0.9006], ["O", 0.0075, 0.1658, 0.9106], ["O", 0.1838, 0.5766, 0.7568], ["O", 0.3569, 0.9519, 0.7534], ["Zr", 0.1762, 0.7016, 0.9353], ["O", 0.1619, 0.8228, 0.6549], ["O", 0.3426, 0.2385, 0.9033], ["O", 0.6109, 0.0927, 0.7507], ["O", 0.7034, 0.4846, 0.9147], ["O", 0.2876, 0.2392, 0.823], ["O", 0.9986, 0.6739, 0.9159], ["O", 0.8564, 0.3405, 0.9138], ["O", 0.4783, 0.8342, 0.7023], ["Zr", 0.2475, 0.5583, 0.8365], ["Al", 0.9998, 0.1719, 0.9493], ["O", 0.3591, 0.6169, 0.7969], ["Al", 0.487, 0.8172, 0.6653], ["O", 0.5193, 0.5199, 0.658], ["Al", 0.3052, 0.972, 0.6762], ["Al", 0.8838, 0.9682, 0.7941], ["O", 0.8414, 0.1939, 0.658], ["O", 0.8427, 0.1683, 0.9592], ["O", 0.0828, 0.0877, 0.7922], ["O", 0.9085, 0.7729, 0.7162], ["Al", 0.8138, 0.4706, 0.7336], ["O", 0.6614, 0.1897, 0.8052], ["Al", 0.3032, 0.4891, 0.9461], ["O", 0.0166, 0.0768, 0.6557], ["O", 0.8412, 0.7158, 0.6555], ["O", 0.1683, 0.6811, 0.8185], ["O", 0.0936, 0.1674, 0.7041], ["Al", 0.545, 0.4611, 0.7649], ["Al", 0.1013, 0.1946, 0.8258], ["O", 0.2999, 0.1185, 0.6566], ["O", 0.0138, 0.7613, 0.8591], ["Al", 0.0189, 0.6269, 0.8425], ["O", 0.8758, 0.8635, 0.7633], ["O", 0.8915, 0.3886, 0.7549], ["O", 0.8155, 0.0639, 0.7147], ["Al", 0.7546, 0.7156, 0.7408], ["O", 0.2983, 0.6381, 0.9609], ["O", 0.4434, 0.9468, 0.6544], ["O", 0.1588, 0.3318, 0.9607], ["Al", 0.5313, 0.7573, 0.7855], ["O", 0.1007, 0.7911, 0.7697], ["O", 0.5256, 0.752, 0.9137], ["Al", 0.0498, 0.4568, 0.7315], ["O", 0.6665, 0.3126, 0.6561], ["O", 0.4731, 0.5191, 0.9583], ["O", 0.7965, 0.6236, 0.9597], ["O", 0.5521, 0.006, 0.9581], ["Al", 0.8392, 0.342, 0.6764], ["O", 0.6399, 0.8083, 0.6556], ["Al", 0.2283, 0.2835, 0.729], ["O", 0.0103, 0.0319, 0.9614], ["O", 0.4161, 0.1558, 0.7833], ["Al", 0.2236, 0.4479, 0.7757], ["O", 0.9724, 0.3338, 0.701], ["Zr", 0.6638, 0.6459, 0.93], ["Zr", 0.9829, 0.3265, 0.8853], ["Al", 0.4901, 0.6957, 0.7251], ["O", 0.8404, 0.1789, 0.8607], ["O", 0.3367, 0.3685, 0.7664], ["O", 0.6613, 0.8908, 0.8606], ["Al", 0.4846, 0.9505, 0.7288], ["O", 0.7367, 0.551, 0.7544], ["O", 0.6808, 0.818, 0.9603], ["Al", 0.4034, 0.1359, 0.7414], ["O", 0.2344, 0.1247, 0.7449], ["O", 0.691, 0.8573, 0.8034], ["O", 0.8352, 0.8177, 0.9002], ["O", 0.1653, 0.89, 0.7046], ["Al", 0.9392, 0.1553, 0.6867], ["O", 0.5474, 0.0436, 0.8525], ["Al", 0.6814, 0.6717, 0.6754], ["Zr", 0.4962, 0.908, 0.8826], ["Zr", 0.8407, 0.9874, 0.8791], ["O", 0.4673, 0.7977, 0.7529], ["O", 0.9163, 0.0223, 0.8345], ["O", 0.4806, 0.9059, 0.8013], ["Zr", 0.9937, 0.7058, 0.6839], ["O", 0.9546, 0.5111, 0.6579], ["O", 0.5477, 0.35, 0.8587], ["Al", 0.1935, 0.1878, 0.6721], ["O", 0.0054, 0.5398, 0.9594], ["Al", 0.4348, 0.3871, 0.8364], ["O", 0.7324, 0.3249, 0.7084], ["O", 0.1179, 0.2355, 0.8641], ["Al", 0.166, 0.1667, 0.894], ["O", 0.8572, 0.4986, 0.8286], ["O", 0.7205, 0.333, 0.9599], ["O", 0.0675, 0.5066, 0.8616], ["Al", 0.51, 0.0642, 0.7846], ["O", 0.2199, 0.3475, 0.654], ["O", 0.2072, 0.8577, 0.9598], ["Zr", 0.2601, 0.7594, 0.7784], ["O", 0.3281, 0.8749, 0.9091], ["O", 0.3482, 0.315, 0.6964], ["Al", 0.8422, 0.4979, 0.9384], ["Al", 0.3533, 0.4902, 0.6745], ["O", 0.2529, 0.4978, 0.9095], ["O", 0.3536, 0.6442, 0.6553], ["Al", 0.9957, 0.8079, 0.894], ["Al", 0.6066, 0.8965, 0.9398], ["O", 0.1087, 0.3322, 0.747], ["Zr", 0.5594, 0.3388, 0.6911], ["O", 0.8409, 0.1037, 0.7857], ["O", 0.349, 0.1549, 0.9617], ["O", 0.4377, 0.0808, 0.7054], ["Zr", 0.824, 0.1811, 0.7472], ["O", 0.5565, 0.436, 0.8047], ["O", 0.7038, 0.5333, 0.6952], ["O", 0.1423, 0.3702, 0.8108], ["O", 0.6884, 0.026, 0.9113], ["O", 0.5442, 0.1884, 0.9138], ["Al", 0.7023, 0.1924, 0.935], ["Al", 0.4154, 0.5941, 0.8889], ["Zr", 0.6716, 0.3575, 0.8243], ["O", 0.9863, 0.5748, 0.7163], ["O", 0.3726, 0.7085, 0.8664], ["O", 0.517, 0.5191, 0.9005], ["O", 0.3518, 0.5414, 0.7108], ["O", 0.653, 0.728, 0.7103], ["Zr", 0.336, 0.0621, 0.926], ["Al", 0.271, 0.1871, 0.7854], ["O", 0.3876, 0.4998, 0.8524], ["Zr", 0.0681, 0.9069, 0.7431], ["O", 0.5679, 0.6399, 0.7604]]}, "definitions": "The barrier for holes is the channel's valence edge less the insulator's, and that for electrons is the insulator's conduction edge less the channel's. By our own rule, the glass's valence edge passes over one filled level for every 20 anions, which in oxides usually puts it 0.2 to 0.7 eV under the highest, and with nitrogen can put it further. Its conduction edge passes over up to as many empty levels that are spread over fewer than ten atoms.", "notes_on_the_results": {"known_limit": "Against 12 measured cases on GaN and SiC, ten of this method's conduction edges were within about 0.8 eV, as often high as low. MgO's was about 3 eV too low, and that of an oxide of Al and Ti 1.5 eV too high. So a change in the barrier for electrons between insulators was no better than predicting none. "}, "run_times": ["r²SCAN and HSE06 on the channel's crystal (4 atoms): 11 s on 16 vCPUs (Intel Xeon).", "melt, quench and vibrations of the glass with PET-MAD, 6 runs (114 atoms): 2,028 to 2,134 s each on 4 vCPUs (AMD EPYC).", "r²SCAN relaxation of the glass in the DFT code, 6 runs (114 atoms): 77 to 222 s each on 16 vCPUs (AMD EPYC, Intel Xeon).", "levels of the glass in the DFT code, once with HSE06 and twice with dielectric-dependent PBE0, 6 runs (114 atoms): 200 to 488 s each on 16 vCPUs (AMD EPYC, Intel Xeon).", "melt and quench of the insulator on the channel with PET-MAD, 10 runs (299 atoms): 721 to 2,574 s each on 16 vCPUs (AMD EPYC, Intel Xeon).", "r²SCAN relaxation of the stack in the DFT code, 10 runs (389 atoms): 317 to 561 s each on 16 vCPUs (AMD EPYC, Intel Xeon)."]}